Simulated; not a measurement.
{"formula": "Hf4C2Te", "space_group": "R-3m", "property": "optical response and colour of a metal", "method": {"name": "r²SCAN", "program": "dft", "known_error": "In our tests on 21 metals, its reflectance near 633 nm missed the measured one by 4 percentage points in the median, but by 19 to 28 in copper, TiN and AuAl₂, and in an earlier test by 38 in VN."}, "notes": ["The spectrum is that of independent particles, without local fields or spin–orbit coupling. The free electrons' damping isn't calculated, but taken as 0.1 eV. The transitions between bands are smeared by 0.1 eV, and their lifetimes, which would smooth peaks and dips, are left out.", "A reflectance is a flat surface's at normal incidence, and the colour is that of its mirror reflection in daylight. They and ε are means over polarisations. The film is free-standing and has that mean ε, and the sunlight is AM1.5G. The sphere is far smaller than the wavelength, and a value for a range is a mean over photon energy. The dip is the lowest clear local minimum from 390 to 750 nm, and its place is only rough.", "The lowest plasmon is taken as the first energy at which ε₁ rises through zero with an ε₂ under 2, or under 5 if that zero is sharp. The strongest peak of energy loss can lie far higher. Over 8 eV ε₁ often grazes zero, so the plasmon can be many eV wide, and another zero could have counted. Its energy hasn't been tested against measurement."], "structure": {"cell": {"a": 3.417, "c": 35.68}, "sites": [["Hf", "6c", 0, 0, 0.1291], ["Hf", "6c", 0, 0, 0.2713], ["C", "6c", 0, 0, 0.4264], ["Te", "3a", 0, 0, 0]], "relaxed_in": "r²SCAN", "starting_structure": "a guess, made by putting other elements into a known structure and scaling its cell"}, "values": {"unscreened_plasma_energy_of_free_electrons_eV": 3.12, "least_unscreened_plasma_energy_over_polarisations_eV": 2.01, "polarisation_of_plasmon_and_onset": "across c", "lowest_plasmon_eV": 19.49, "interband_onset_eV": null, "reflectance_percent": {"450 nm": 34, "550 nm": 39, "633 nm": 48, "650 nm": 52}, "permittivity_at_633_nm": {"ε1": -2.2, "ε2": 11}, "dip_in_reflectance": {"wavelength_nm": 420, "reflectance_percent": 32}, "interband_ε2": {"0.5 eV": 12, "0.75 eV": 17, "1 eV": 41, "1.25 eV": 34, "1.5 eV": 28, "2 eV": 10, "3 eV": 8.1, "5 eV": 10}, "plasmonic_quality_−ε1/ε2_at_633_nm": 0.2, "colour_CIELAB": {"L*": 69, "a*": 5, "b*": 7, "C*": 9}, "sunlight_absorbed_by_an_opaque_piece_percent": 49, "daylight_through_a_10_nm_film_percent": 41, "width_of_hyperbolic_range_eV": 0.05, "absorption_of_a_small_sphere_in_water_um2_per_um3": {"400 to 700 nm": 18, "700 to 1350 nm": 5.0}, "mean_interband_ε2_from_800_to_2500_nm": 28}, "ground_state": {"method": "r²SCAN", "program": "dft", "energy_above_hull_meV_per_atom": 112, "magnetic_order": "none"}, "notes_on_the_results": {"notes": ["The free electrons' plasma energy is 3.12 eV (3.5 across c and 2.0 along c). The plasmon is given for light polarised across c, where the crystal conducts best. That polarisation's ε₁ first rises through zero at 0.62 eV, but with an ε₂ of 19 that is too damped to count as a plasmon. The lowest zero that is sharp, or has little loss, is the plasmon at 19.49 eV.", "Up to 8 eV, the mean ε₂ of the transitions between bands has local peaks of 41 at 1.1 eV and 14 at 4.4 eV. For light polarised across c, the ε₂ of the transitions between bands is already over 1 at 0.3 eV, the lowest energy that is looked at, so no onset is given. A clear window, in which it stays under 1 just above the plasmon, is looked for only where the plasmon lies under 5 eV.", "At 633 nm, depending on the polarisation, it reflects 46% across c and 53% along c, a contrast of 7 points.", "Between 0.5 and 5 eV, a small sphere of it in water absorbs with its most prominent peak at 2.02 eV, where its cross-section for each volume is 19 μm² per μm³ and ε is −0.38 + 9.4i for the polarisation that absorbs most. By 5 eV that cross-section has risen further, to 44. The sphere's plasmon needs ε₁ near −3.5 and a small ε₂.", "From 0.37 eV to 0.42 eV the crystal is hyperbolic: ε₁ is negative for one polarisation and positive for another, and in both larger in size than ε₂. The loss matters least at 0.37 eV, where ε is −53 + 41i across c and 10 + 8.0i along c. Its lower end is set by the positive ε₁, and just beyond it ε is 8.3 + 8.5i along c. Its upper end is set by the negative ε₁, and just beyond it ε is −32 + 32i across c."]}, "run_times": {"this_property": ["r²SCAN single point with independent-particle optics (7 atoms, 675 k-points, 122 bands, k·p interpolation between the k-points): 82 s on 4 vCPUs (AMD EPYC)."]}}